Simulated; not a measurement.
{"film": "Ir", "face": "Ir(111)", "precursor": "Ir(hfac)(CO)2", "co_reactants": ["SiH4"], "abbreviations": {"Hhfac": "hexafluoroacetylacetone (enol), C5H2O2F6", "hfac": "hexafluoroacetylacetonate, C5HO2F6"}, "about": "A calculated cycle of thermal atomic layer deposition (ALD), in growth on one face of the film itself, so it says nothing of nucleation on another material. Its values are calculated, and use a measurement only where they say so. The precursor and the process may never have been tried, and volatility wasn't calculated. * marks an adsorbed species, (g) a gas and (s) a solid. Formulas show which atoms are joined, and no multiple bonds.", "caveat": "In rev-vdW-DF2's tests of this slab with Cl, CO and an adatom, a finer k-mesh than the energies' moved an energy of adsorption by up to 0.02 eV (1.0%), a wider cell (where the site was the same) by 0.05 eV (2.3%), and more held layers by 0.06 eV (2.9%), where the percentages are of those energies' mean size.", "series": ["Thermal ALD on Ir(111) with SiH4, in which the metal's precursor changes", "Thermal ALD on Ir(111) from Ir(hfac)(CO)2, in which the co-reactant changes", "Thermal ALD from Ir(hfac)(CO)2 and SiH4, in which the film or its face changes"], "conditions": "Ir(hfac)(CO)2 at 10 Pa for 2 s, then SiH4 at 100 Pa for 10 s, each followed by 5 s in vacuum.", "method": {"slab": "The slab was cut from the crystal at rev-vdW-DF2's lattice (a = 3.859 Å), and is 11.1 Å thick, with its lowest 67% of atoms held.", "dft": "Plane-wave PAW DFT in our DFT code. Each adsorbed fragment and each step was calculated alone on a slab about 11 to 14 Å wide. Learned potentials proposed poses and paths, and rev-vdW-DF2 gave the structures and the adsorbates' harmonic vibrations. r²SCAN+rVV10, optB88-vdW and RPBE are single points on those. optB88-vdW is close kin to rev-vdW-DF2, so their agreement shows little. RPBE has no dispersion, and can leave a molecule unbound on those structures, which acts as a false barrier to its landing, so its kinetics means little for bulky precursors.", "network": "The steps were listed by rule: the loss of each ligand, the scissions of small fragments, chosen transfers of H and of ligands, and the ways to volatile products. A step outside that list may be faster. A metal complex or silane that any of our cycles doses is taken only in the pose in which it lands, even where a step makes it on the face. Some have a form that is lower by 0.2 to about 2 eV, so such a step can be far too slow. A larger ligand breaks down only by the one or two routes that a rough search with the learned potential PET-MAD found easiest, and takes H in one order. That choice matters: for one Ru precursor, adding other cycles' carbon fragments cut the growth 7 to 600 times, and the precursor's own deposition thousands of times.", "rates": "Harmonic transition-state theory, on the adsorbates' own modes less a saddle's lowest, with those under 50 cm⁻¹ raised to that, and ideal gases with their full entropy. There's no tunnelling, and equivalent paths count once. Diffusion and a molecule's landing in its adsorbed state are assumed to have no barrier. An atom joins or leaves a solid, with no barrier, as a bare adatom. On a flat face a lone one usually lies well above the solid, so the last ligand may leave more easily at a real step or island. A metal atom can also do so with one of the face's O, as at a kink, and in a further run with one halogen. Either can give etching, which may or may not be real. Where DFT's layers of a compound film's own elements, or of Al or Zn, gather into islands, atoms also pass straight between those and the solids, which can speed etching as well as growth, though a step's values are a lone adatom's. Other atoms first have to leave theirs.", "simulation": "Our own mean-field rate equations, with 15 sites a nm² and nothing fitted to measurements, ran from the clean face for up to 100 cycles. Residues can go on building up for thousands, so even a growth that isn't marked as still changing may later fall, or stop. By-products never return, one with a metal, Si or B but no C or H leaves no faster than its vapour pressure in that functional allows (where it isn't also a reactant, and the calculated solids and 100 Pa of O2 can make it up; RPBE's is often many powers of ten above the others', and can give false etching), and the face keeps its structure. In a cycle, residues stay on top and block the face, and a solid that their chemical potentials favour is only noted. The precursor was also run by itself, on the steps that all its cycles on this face share, and once more with its metal's carbides, nitrides, oxides and phosphides free to grow and one atomic layer of the film within reach. Any carbon of its own can also become graphite, with no barrier, in a third such run, and in no other. In those three its own O, and its N except on a nitride, are crowded as its other fragments are. No other solid has a surface of its own, so the model can miss the growth of an oxide that ends a real window. The cycles ended sooner only where they repeated exactly, or were very slow to integrate. Any others are marked as still changing if their deposit varied by over 5% plus 0.005 atoms a nm² in the last 30, unless they swing. A swing's mean can depend on the time steps. Si or B that nothing takes up stays adsorbed, so its dose limits itself by assumption. Bare foreign adatoms that are under 1e-20 a site name no solid, unless the face also holds islands of them, or bare carbon chains.", "crowding": "A fragment's binding weakens as in DFT's layers of it, or of one with the same two or more atoms other than H, and steeply beyond the densest, which a small cell can make too sharp for a large ligand. Any other, and NH3, is raised by the layer's spreading pressure times its van der Waals footprint, and if it's volatile by at most its binding. Any attraction in DFT's layers is left out, unless single atoms gather into islands. A gas with a calculated vapour pressure counts as volatile above 1e-4 Pa, a sharp switch that can itself start or stop the growth. Only this cycle's own layers lend their curves, so another cycle on this face may crowd the same fragment differently. A molecule that may lie on top of the layer takes almost no room, so one that evaporates slowly can pile up past a layer. A metal complex's saddle is raised as its reactants are, and any other by the mean of its two sides. There are no hydrogen bonds between unlike species, so NH3 and H2O are hindered too much. In 5678 of our rev-vdW-DF2 calculations of a fragment or a saddle in a layer of another, made after this rule was chosen, the mean rise was 0.52 eV, and 0.80 eV by this rule, whose mean error was 0.50 eV (77% of the rises' mean size). 40% of those layers were of O, CO, Cl or F, and 75% on pure metals. A full layer can jam, since a step's products need their whole size in it, which can give a false lack of growth. Growth can be very sensitive to those sizes: making one residue 7% smaller cut one cycle's a hundredfold, and giving fragments that differ only in H their own sizes, in place of one, moved some onsets by over 200 K, in several functionals alike. The model also assumes that H crowds only H, that bare metal atoms crowd only each other, that a co-reactant's own O, N, halogen, Si, B, Al or Zn species crowd only each other (but for O beside a halide or oxide precursor), and that all the rest crowd each other. In DFT's layers those groups do crowd each other. The assumption stands in for a real layer's defects and for reactions on top of it, so the groups' amounts can add up to more than a real face holds. One further run has a single group. Where a layer was calculated in two cells, and its lone fragment binds more strongly in the wider one than in the narrower, that gain is left out, as is any smaller repulsion."}, "checks_against_measurements": ["This model missed our pass mark against published processes (70% of each outcome right, and temperatures within 50 K, better than guessing their median and 75% in order). So did an earlier version, whose cases guided its changes. It ran at its own doses, on flat faces, and is fitted to no case, but wasn't built blind to any. Growth counted, self-limited or not, at any temperature that the paper tried, unless one foreign solid stayed favoured. The figures are rev-vdW-DF2's. Its new cases are too few for a pass. Of 6 processes that grew the metal, it grew it in 3, but all of those are just old cases with one more dose. In 6 that grew an oxide or a nitride, it grew no metal, but nothing else either. For 7 precursors, its temperatures of decomposition were a mean 219 K from the published ones (42% of the absolute temperature; +162 K with its sign), or 120 K (23%; +40 K) if their carbon can become graphite, against 85 K for guessing their median. Many of the published ones are only upper bounds, and one is disputed. On the old cases, which are no test of the changes, it grew the metal in 19 of the 24 that did (RPBE in 4, and rev-vdW-DF2 in 2 if every adsorbate crowds every other), and wrongly in 3 of the 11 that didn't. It was off by 78 K (16%; +58 K) in 18 lowest reported temperatures of growth, against 47 K for guessing, and by 267 K (50%; +255 K) in 8 of decomposition, or 126 K (24%; +37 K) with graphite, against 86 K. Temperatures outside 50 to 650 °C count as those ends, and without graphite 9 of the 15 precursors didn't decompose below 650 °C. Most of the processes that grew the metal burn the ligands of Ru, Rh or Ir, and none confirms the model's growth from a chloride, or of a silicide or an aluminide.", "Against the tabulated enthalpies of 26 whole reactions of 12 precursors (halides, carbonyls and RuO₄), for each molecule of precursor, the mean absolute error was 1.57 eV (47% of the mean size) in rev-vdW-DF2, 1.59 (47%) in r²SCAN+rVV10, 1.94 (57%) in optB88-vdW and 1.76 (52%) in RPBE. Every one was too far uphill in every method, so the methods' spread doesn't show this error. VASP repeated three of them in all but RPBE, and was a further 0.05 to 0.36 eV uphill (2% to 13% of the error). In rev-vdW-DF2, 93 differences between them of over 0.3 eV (5.1 on average) were 15% off, and 95% had the right sign. So rev-vdW-DF2 missed our pass mark (0.5 eV and 15%). For 3 that burn two precursors' ligands, the mean absolute error was 5.53 eV (8.9% of the mean size) in rev-vdW-DF2, 4.46 (7.1%) in r²SCAN+rVV10, 5.67 (9.1%) in optB88-vdW and 4.88 (7.8%) in RPBE. So rev-vdW-DF2 missed our pass mark (the same).", "Against 15 barriers of small molecules on Ru, Rh, Ir and NiAl, derived from measurements (three are those of functionals that match molecular beams, one of them RPBE), the mean absolute error was 0.41 eV (46% of the mean size) in rev-vdW-DF2, 0.50 (55%) in r²SCAN+rVV10, 0.35 (39%) in optB88-vdW and 0.16 (18%) in RPBE. On average rev-vdW-DF2 put the 7 from the gas 0.56 eV (77%) too low, the 5 splittings on the surface 0.29 eV (31%) too low and the 3 recombinations 0.28 eV (22%) too high. In rev-vdW-DF2, 29 differences between them of over 0.2 eV (0.87 on average) were 58% off, and 86% had the right sign. So rev-vdW-DF2 missed our pass mark (0.2 eV and 25%, with differences under 50% off and 85% right in sign). RPBE met it. Trends between faces are barely tested. No measured case had a halogen, a precursor or a large ligand, or was on Mo or a silicide.", "Against 9 binding energies of H, O and small molecules on Ru, Rh and Ir, derived from measurements, the mean absolute error was 0.33 eV (29% of the mean size) in rev-vdW-DF2, 0.49 (43%) in r²SCAN+rVV10, 0.33 (29%) in optB88-vdW and 0.29 (25%) in RPBE. In rev-vdW-DF2, all of them were too strong. RPBE's error is mostly that of NH₃ and two alkanes, which it binds too weakly or not at all. In rev-vdW-DF2, 7 differences between them of over 0.2 eV (0.61 on average) were 25% off, and 100% had the right sign. So rev-vdW-DF2 missed our pass mark (0.2 eV and 25%, with differences under 50% off and 85% right in sign). Trends between faces are barely tested. No measured case had a halogen, a precursor or a large ligand, or was on Mo or a compound."], "this_network": {"fragments": 68, "steps": {"with a saddle": 89, "with no saddle on their lowest proposed path": 3, "with an estimated top": 5, "dropped, since a fragment of theirs falls apart by itself": 2}, "layers": 14}, "how_steps_are_given": "Each functional's list is the reaction energy and the barrier (electronic, in eV), and log10 of the rate constant per second at 200, 300 and 400 °C. All are for the bare face, and count from reactants that lie apart, so crowding changes them. A rate is the constant times each reactant's coverage, and a landing's is for one site at its dose's pressure. The bonds and the prefactor are rev-vdW-DF2's, and the prefactor goes with the electronic barrier at 300 °C. The lists of fastest steps rank only scissions, chosen transfers and desorption, and not additions or most other reverse steps, which may be faster.", "cycle": {"simulation": "rev-vdW-DF2's at 400 °C", "outcome": "no growth of Ir, with solid Si favoured", "route": "A closed route for one unit of film, which doesn't run at any useful rate. It's pieced together from the commonest steps in any of that simulation's cycles, with a preference for taking up a co-reactant and for ordinary by-products.", "net": {"reaction": "Ir(hfac)(CO)2(g) + 1/2 SiH4(g) → Ir(s) + 1/2 SiH3OC(CF3)(CHC(CF3)(O))(g) + 1/2 Hhfac(g) + 2 CO(g)", "electronic energy, and free energy at 200, 300 and 400 °C with each gas at 1 bar, in eV": {"rev-vdW-DF2": [0.97, -0.25, -0.49, -0.73], "r²SCAN+rVV10": [1.05, -0.17, -0.41, -0.64], "optB88-vdW": [1.04, -0.18, -0.42, -0.66], "RPBE": [1.18, -0.04, -0.28, -0.52]}, "agreement": "The functionals agree on the sign at 300 °C, where they differ by up to 0.21 eV, or 52% of its mean size.", "by_other_methods": {"about": "Enthalpy at 298 K, partly from measurement. The gases and the solid's free atoms are in each method, in Gaussians, with rev-vdW-DF2's vibrations. The atoms condense by their elements' measured enthalpies of sublimation (CRC Handbook, 2000), and a compound forms from its elements in rev-vdW-DF2. It has no spin–orbit coupling, whose lowering of a heavy atom would put deposition further downhill. No rate or simulation uses it. Against the tabulated enthalpies of 12 reductions of gaseous halides and oxides by H₂, the mean absolute error was 0.46 eV (20% of the mean size) in ωB97M-V, 0.55 (23%) in ωB97M(2) and 0.35 (15%) in CCSD(T). So ωB97M-V missed our pass mark (0.5 eV and 15%). On the 26 reactions by which the slabs' methods were checked, the mean absolute error was 0.72 eV (21% of the mean size) in ωB97M-V, 0.85 (25%) in ωB97M(2) and 0.32 (9.4%) in CCSD(T). On the 3 that burn ligands, the mean absolute error was 1.68 eV (2.7% of the mean size) in ωB97M-V, 1.68 (2.7%) in ωB97M(2) and 0.32 (2.1%) in CCSD(T) (on the 1 that gave a value). No scored case had Rh or Ir.", "enthalpy_at_25_°C_eV": {"CCSD(T)": 0.6, "ωB97M-V": 0.26, "ωB97M(2)": 1.06}}}, "doses": [{"dose": "Ir(hfac)(CO)2", "sum": "Ir(hfac)(CO)2(g) → Ir(s) + 1/2 Hhfac(g) + 1/2 CF3C(O)CC(CF3)O* + 2 CO(g)", "steps": [{"step": "Ir(hfac)(CO)2(g) → Ir(hfac)(CO)2*", "rev-vdW-DF2": [-2.85, 0.0, 3.6, 3.5, 3.5], "r²SCAN+rVV10": [-3.62, 0.0, 3.6, 3.5, 3.5], "optB88-vdW": [-2.84, 0.0, 3.6, 3.5, 3.5], "RPBE": [-0.07, 0.0, -2.3, -2.4, -2.4]}, {"step": "Ir(hfac)(CO)2* → Ir(hfac)(CO)* + CO*", "rev-vdW-DF2": [-0.17, 0.32, 9.6, 10.3, 10.7], "r²SCAN+rVV10": [-0.23, 0.28, 10.1, 10.6, 11.0], "optB88-vdW": [-0.2, 0.3, 9.8, 10.4, 10.8], "RPBE": [-0.38, 0.22, 10.6, 11.1, 11.4], "bonds_at_the_saddle": "Ir–C 2.92 Å", "log10_prefactor": 13.1}, {"step": "Ir(hfac)(CO)* → Ir(CO)* + hfac*", "times": "1/2", "note": "Its top is the highest of several saddles.", "rev-vdW-DF2": [0.27, 0.68, 5.7, 6.9, 7.8], "r²SCAN+rVV10": [0.24, 0.67, 5.9, 7.1, 7.9], "optB88-vdW": [0.35, 0.74, 5.1, 6.4, 7.4], "RPBE": [0.34, 0.74, 5.1, 6.4, 7.4], "bonds_at_the_saddle": "Ir–O 3.19 Å", "log10_prefactor": 13.0}, {"step": "Ir(hfac)(CO)* → Ir(hfac)* + CO*", "times": "1/2", "rev-vdW-DF2": [-0.08, 0.44, 8.3, 9.2, 9.9], "r²SCAN+rVV10": [0.15, 0.65, 6.2, 7.4, 8.3], "optB88-vdW": [-0.07, 0.43, 8.5, 9.4, 10.0], "RPBE": [-1.31, 0.0, 13.0, 13.1, 13.1], "bonds_at_the_saddle": "Ir–C 2.72 Å", "log10_prefactor": 13.1}, {"step": "Ir(hfac)* → Ir(CF3C(O)CC(CF3)O)* + H*", "times": "1/2", "rev-vdW-DF2": [0.0, 1.24, 1.0, 2.9, 4.4], "r²SCAN+rVV10": [-0.38, 1.02, 3.4, 5.0, 6.1], "optB88-vdW": [0.13, 1.4, -0.7, 1.6, 3.2], "RPBE": [1.36, 2.58, -13.3, -8.8, -5.6], "bonds_at_the_saddle": "C–H 1.50 Å", "log10_prefactor": 13.9}, {"step": "Ir(CF3C(O)CC(CF3)O)* → Ir* + CF3C(O)CC(CF3)O*", "times": "1/2", "rev-vdW-DF2": [0.37, 1.01, 2.5, 4.5, 5.8], "r²SCAN+rVV10": [0.48, 1.1, 1.5, 3.6, 5.1], "optB88-vdW": [0.31, 0.95, 3.2, 5.0, 6.3], "RPBE": [0.12, 0.87, 4.0, 5.7, 6.8], "bonds_at_the_saddle": "Ir–O 2.61 Å", "log10_prefactor": 13.4}, {"step": "hfac* + H* → Hhfac*", "times": "1/2", "rev-vdW-DF2": [-0.03, 0.67, 6.3, 7.5, 8.3], "r²SCAN+rVV10": [0.03, 0.85, 4.4, 5.9, 7.0], "optB88-vdW": [-0.02, 0.67, 6.3, 7.5, 8.3], "RPBE": [-0.08, 0.51, 7.9, 8.8, 9.5], "bonds_at_the_saddle": "O–H 1.40 Å", "log10_prefactor": 13.4}, {"step": "Hhfac* → Hhfac(g)", "times": "1/2", "rev-vdW-DF2": [1.72, 1.72, 1.7, 4.8, 7.0], "r²SCAN+rVV10": [2.37, 2.37, -5.2, -0.9, 2.1], "optB88-vdW": [1.73, 1.73, 1.6, 4.8, 6.9], "RPBE": [-0.38, 0.0, 13.0, 13.1, 13.1], "log10_prefactor": 20.0}, {"step": "Ir(CO)* → Ir* + CO*", "times": "1/2", "rev-vdW-DF2": [0.11, 0.48, 7.4, 8.2, 8.8], "r²SCAN+rVV10": [0.08, 0.45, 7.6, 8.4, 9.0], "optB88-vdW": [0.12, 0.52, 6.9, 7.9, 8.5], "RPBE": [0.26, 0.73, 4.7, 6.0, 7.0], "bonds_at_the_saddle": "Ir–C 2.27 Å", "log10_prefactor": 12.4}, {"step": "CO* → CO(g)", "times": "2", "rev-vdW-DF2": [2.18, 2.18, -6.5, -2.7, 0.0], "r²SCAN+rVV10": [2.43, 2.43, -9.2, -4.8, -1.8], "optB88-vdW": [2.13, 2.13, -6.0, -2.3, 0.4], "RPBE": [1.8, 1.8, -2.5, 0.7, 2.9], "log10_prefactor": 16.5}, {"step": "Ir* → Ir(s)", "reaction_energy_eV": {"rev-vdW-DF2": -1.83, "r²SCAN+rVV10": -1.93, "optB88-vdW": -1.73, "RPBE": -1.72}}]}, {"dose": "SiH4", "sum": "1/2 CF3C(O)CC(CF3)O* + 1/2 SiH4(g) → 1/2 SiH3OC(CF3)(CHC(CF3)(O))(g)", "steps": [{"step": "CF3C(O)CC(CF3)O* → CC(CF3)O* + CF3CO*", "times": "1/2", "rev-vdW-DF2": [-0.19, 0.61, 6.9, 7.9, 8.6], "r²SCAN+rVV10": [-0.28, 0.56, 7.4, 8.3, 9.0], "optB88-vdW": [-0.11, 0.7, 5.9, 7.1, 7.9], "RPBE": [-0.24, 0.77, 5.0, 6.4, 7.3], "bonds_at_the_saddle": "C–C 1.98 Å", "log10_prefactor": 13.2}, {"step": "SiH4(g) → SiH* + 3 H*", "times": "1/2", "note": "No minimum was found for SiH4*, whose pieces stand for it.", "rev-vdW-DF2": [-3.61, 0.0, 5.2, 5.1, 5.1], "r²SCAN+rVV10": [-4.21, 0.0, 5.2, 5.1, 5.1], "optB88-vdW": [-3.39, 0.0, 5.2, 5.1, 5.1], "RPBE": [-2.81, 0.0, 5.2, 5.1, 5.1]}, {"step": "SiH* → Si* + H*", "times": "1/2", "rev-vdW-DF2": [0.0, 0.69, 6.1, 7.3, 8.2], "r²SCAN+rVV10": [0.02, 0.75, 5.5, 6.8, 7.8], "optB88-vdW": [0.03, 0.71, 5.9, 7.1, 8.0], "RPBE": [0.11, 0.75, 5.4, 6.8, 7.7], "bonds_at_the_saddle": "Si–H 1.54 Å", "log10_prefactor": 13.4}, {"step": "CC(CF3)O* + H* → CHC(CF3)O*", "times": "1/2", "rev-vdW-DF2": [-0.11, 0.5, 7.8, 8.7, 9.3], "r²SCAN+rVV10": [0.02, 0.51, 7.7, 8.6, 9.2], "optB88-vdW": [-0.19, 0.52, 7.6, 8.5, 9.1], "RPBE": [-0.34, 0.5, 7.7, 8.6, 9.2], "bonds_at_the_saddle": "C–H 1.54 Å", "log10_prefactor": 13.0}, {"step": "CHC(CF3)O* + CF3CO* → hfac*", "times": "1/2", "rev-vdW-DF2": [0.39, 0.83, 3.6, 5.1, 6.2], "r²SCAN+rVV10": [0.33, 0.88, 3.1, 4.7, 5.9], "optB88-vdW": [0.39, 0.77, 4.2, 5.7, 6.7], "RPBE": [1.02, 1.12, 0.6, 2.6, 4.1], "bonds_at_the_saddle": "C–C 2.14 Å", "log10_prefactor": 12.5}, {"step": "hfac* + Si* → SiOC(CF3)(CHC(CF3)(O))*", "times": "1/2", "rev-vdW-DF2": [-0.33, 0.34, 9.4, 10.1, 10.5], "r²SCAN+rVV10": [-0.37, 0.56, 7.0, 8.1, 8.8], "optB88-vdW": [-0.37, 0.27, 10.1, 10.6, 11.0], "RPBE": [-0.4, 0.19, 11.0, 11.4, 11.6], "bonds_at_the_saddle": "O–Si 2.43 Å", "log10_prefactor": 13.0}, {"step": "SiOC(CF3)(CHC(CF3)(O))* → cyclo[C(CF3)CHC(CF3)OSiO]*", "times": "1/2", "rev-vdW-DF2": [-0.25, 0.24, 9.9, 10.4, 10.7], "r²SCAN+rVV10": [-0.15, 0.33, 9.0, 9.6, 10.1], "optB88-vdW": [-0.34, 0.27, 9.7, 10.2, 10.5], "RPBE": [-0.61, 0.21, 10.3, 10.7, 10.9], "bonds_at_the_saddle": "O–Si 2.27 Å", "log10_prefactor": 12.5}, {"step": "cyclo[C(CF3)CHC(CF3)OSiO]* + H* → cyclo[C(CF3)CHC(CF3)OSiHO]*", "times": "1/2", "rev-vdW-DF2": [-0.21, 0.55, 6.6, 7.6, 8.4], "r²SCAN+rVV10": [-0.21, 0.63, 5.8, 7.0, 7.8], "optB88-vdW": [-0.25, 0.5, 7.1, 8.1, 8.7], "RPBE": [0.06, 0.57, 6.5, 7.5, 8.3], "bonds_at_the_saddle": "Si–H 1.53 Å", "log10_prefactor": 12.5}, {"step": "cyclo[C(CF3)CHC(CF3)OSiHO]* + 2 H* → SiH3OC(CF3)(CHC(CF3)(O))*, with no saddle by assumption", "times": "1/2", "note": "Many starts of SiH3OC(CF3)(CHC(CF3)(O))* fell apart as they relaxed on the learned potential PET-MAD, so the simulation lets it split and rejoin with no saddle, beside any path that has one. DFT didn't test that.", "reaction_energy_eV": {"rev-vdW-DF2": 4.65, "r²SCAN+rVV10": 5.48, "optB88-vdW": 4.45, "RPBE": 2.54}}, {"step": "SiH3OC(CF3)(CHC(CF3)(O))* → SiH3OC(CF3)(CHC(CF3)(O))(g)", "times": "1/2", "rev-vdW-DF2": [0.21, 0.21, 13.0, 13.1, 13.1], "r²SCAN+rVV10": [0.34, 0.34, 13.0, 13.1, 13.1], "optB88-vdW": [0.32, 0.32, 13.0, 13.1, 13.1], "RPBE": [-0.12, 0.0, 13.0, 13.1, 13.1], "log10_prefactor": 14.9}]}]}, "competing_reactions": {"fastest_steps_of_each_reactant_and_ligand": {"Ir(hfac)(CO)2*": [{"step": "Ir(hfac)(CO)2* → Ir(hfac)(CO)* + CO*", "values": "as above"}, {"step": "Ir(hfac)(CO)2* → Ir(CO)2* + hfac*", "note": "Its top is the highest of several saddles.", "rev-vdW-DF2": [0.14, 0.85, 4.2, 5.8, 6.9], "r²SCAN+rVV10": [0.12, 0.81, 4.6, 6.1, 7.2], "optB88-vdW": [0.18, 0.87, 3.9, 5.6, 6.7], "RPBE": [-0.08, 0.88, 3.9, 5.5, 6.7], "bonds_at_the_saddle": "Ir–O 2.31 Å", "log10_prefactor": 13.3}, {"step": "Ir(hfac)(CO)2* → Ir(CF3C(O)CC(CF3)O)(CO)2* + H*", "rev-vdW-DF2": [-0.1, 1.06, 3.5, 5.3, 6.6], "r²SCAN+rVV10": [-0.16, 1.05, 3.7, 5.4, 6.7], "optB88-vdW": [0.01, 1.18, 2.2, 4.2, 5.6], "RPBE": [-0.15, 1.0, 4.1, 5.8, 7.0], "bonds_at_the_saddle": "C–H 1.47 Å", "log10_prefactor": 14.6}, {"step": "Ir(hfac)(CO)2* → Ir(hfac)(CO)2(g)", "rev-vdW-DF2": [2.85, 2.85, -10.7, -5.4, -1.8], "r²SCAN+rVV10": [3.62, 3.62, -18.9, -12.2, -7.5], "optB88-vdW": [2.84, 2.84, -10.7, -5.4, -1.7], "RPBE": [0.07, 0.07, 13.0, 13.1, 13.1], "log10_prefactor": 19.6}], "CO*": [{"step": "CO* → CO(g)", "values": "as above"}, {"step": "CO* → C* + O*", "rev-vdW-DF2": [1.25, 3.12, -20.5, -14.8, -10.8], "r²SCAN+rVV10": [1.18, 3.24, -21.8, -15.9, -11.8], "optB88-vdW": [1.36, 3.23, -21.7, -15.8, -11.7], "RPBE": [1.66, 3.49, -24.5, -18.1, -13.6], "bonds_at_the_saddle": "C–O 1.82 Å", "log10_prefactor": 12.6}], "hfac*": [{"step": "hfac* → CHC(CF3)O* + CF3CO*", "rev-vdW-DF2": [-0.39, 0.44, 8.8, 9.6, 10.2], "r²SCAN+rVV10": [-0.33, 0.55, 7.6, 8.6, 9.3], "optB88-vdW": [-0.39, 0.38, 9.4, 10.1, 10.6], "RPBE": [-1.02, 0.1, 12.4, 12.6, 12.7], "bonds_at_the_saddle": "C–C 2.14 Å", "log10_prefactor": 13.5}, {"step": "hfac* → CF3C(O)CC(CF3)O* + H*", "rev-vdW-DF2": [-0.09, 0.68, 7.6, 8.6, 9.4], "r²SCAN+rVV10": [-0.07, 0.7, 7.4, 8.5, 9.3], "optB88-vdW": [-0.1, 0.78, 6.6, 7.8, 8.6], "RPBE": [-0.44, 0.65, 7.9, 8.9, 9.6], "bonds_at_the_saddle": "C–H 1.54 Å", "log10_prefactor": 14.6}]}, "the_precursor_alone": {"about": "One dose and purge of the precursor on the clean face at 400 °C, in rev-vdW-DF2's simulation.", "gases_given_off_less_taken_up_per_nm2": {"CO(g)": 6.2, "Ir(hfac)(CO)2(g)": -3.1, "CF3CHO(g)": 2.1, "H2(g)": 0.48, "CO2(g)": 0.32, "HF(g)": 0.11, "O2(g)": 0.1}, "left_on_each_nm2": {"CF*": 4.5, "CF3C(O)CC(CF3)O*": 1.1, "O*": 0.77, "CC(CF3)O*": 0.41, "CF3CO*": 0.15}, "one_of_its_routes": "Ir(hfac)(CO)2(g) → Ir(s) + CF3C(O)CC(CF3)O* + 2 CO(g) + 1/2 H2(g)", "steps": [{"step": "Ir(hfac)(CO)2(g) → Ir(hfac)(CO)2*", "values": "as above"}, {"step": "Ir(hfac)(CO)2* → Ir(hfac)(CO)* + CO*", "values": "as above"}, {"step": "Ir(hfac)(CO)* → Ir(CO)* + hfac*", "values": "as above"}, {"step": "hfac* → CF3C(O)CC(CF3)O* + H*", "values": "as above"}, {"step": "Ir(CO)* → Ir* + CO*", "values": "as above"}, {"step": "CO* → CO(g)", "times": "2", "values": "as above"}, {"step": "2 H* → H2*", "times": "1/2", "rev-vdW-DF2": [0.96, 1.01, 4.0, 6.0, 7.3], "r²SCAN+rVV10": [1.18, 1.19, 2.2, 4.4, 6.0], "optB88-vdW": [0.88, 0.95, 4.7, 6.5, 7.8], "RPBE": [0.77, 0.93, 4.9, 6.7, 7.9], "bonds_at_the_saddle": "H–H 0.76 Å", "log10_prefactor": 14.9}, {"step": "H2* → H2(g)", "times": "1/2", "rev-vdW-DF2": [0.05, 0.05, 11.1, 11.0, 11.0], "r²SCAN+rVV10": [0.06, 0.06, 11.0, 10.9, 10.9], "optB88-vdW": [0.06, 0.06, 11.0, 10.9, 10.9], "RPBE": [-0.02, 0.0, 11.8, 11.6, 11.5], "log10_prefactor": 11.4}, {"step": "Ir* → Ir(s)", "values": "as above"}]}, "by_thermodynamics": {"about": "Each reactant's most favourable overall reaction by itself or with the film, whatever its rate, among the calculated solids and this network's gases, by rev-vdW-DF2's free energy at 300 °C.", "Ir(hfac)(CO)2": {"reaction": "Ir(hfac)(CO)2(g) → 5/6 IrF6(s) + 1/6 Ir(s) + 5 C(s) + 2 CO2(g) + HF(g)", "electronic energy, and free energy at 200, 300 and 400 °C with each gas at 1 bar, in eV": {"rev-vdW-DF2": [-0.59, -1.8, -2.03, -2.26], "r²SCAN+rVV10": [-0.62, -1.82, -2.05, -2.28], "optB88-vdW": [-0.9, -2.1, -2.33, -2.56], "RPBE": [0.02, -1.19, -1.42, -1.65]}, "agreement": "The functionals agree on the sign at 300 °C, where they differ by up to 0.91 eV, or 46% of its mean size."}, "SiH4": {"reaction": "3 Ir(s) + SiH4(g) → Ir3Si(s) + 2 H2(g)", "electronic energy, and free energy at 200, 300 and 400 °C with each gas at 1 bar, in eV": {"rev-vdW-DF2": [-1.64, -2.15, -2.25, -2.35], "r²SCAN+rVV10": [-1.76, -2.28, -2.37, -2.47], "optB88-vdW": [-1.45, -1.97, -2.06, -2.16], "RPBE": [-1.46, -1.98, -2.08, -2.18]}, "agreement": "The functionals agree on the sign at 300 °C, where they differ by up to 0.31 eV, or 14% of its mean size."}}, "decomposition_in_the_gas": {"method": "Single points in Gaussian bases in our DFT code, on PBE0-D3(BJ) structures, for the single steps that a search with the learned potential OrbMol-v2 found likeliest. Saddles have transition-state theory's rates, and bonds that break without one a ceiling, from rejoining at every collision. The rates are for 10 Pa of the vapour in 100 Pa of N2, and are forward ones alone, so less is lost where the products rejoin. Surfaces, chains and routes of several steps aren't counted, and can be far faster. Against 5 measured rates of silanes' and aluminium alkyls' eliminations at high pressure, the rates were off by a mean factor of 18.1 in ωB97M-V, 19.8 in PBE0-D3(BJ) and 86.0 in r²SCAN-D4. As free-energy barriers, in ωB97M-V, 8 differences between them of over 0.2 eV (0.68 on average) were 29% off, and 100% had the right sign. So ωB97M-V missed our pass mark (tenfold, with differences under 50% off and 85% right in sign). No transition metal's rate was checked, nor the slowing at low pressure. These rates aren't in the simulation.", "Ir(hfac)(CO)2": {"fastest_at_400_°C": "Ir(hfac)(CO)2 → Ir(hfac)(CO) + CO", "log10 of a ceiling on the calculated channels' forward rate per second at 200, 300 and 400 °C": {"ωB97M-V": [-11.9, -6.6, -2.9], "PBE0-D3(BJ)": [-14.6, -9.0, -4.9], "r²SCAN-D4": [-12.3, -7.7, -4.5], "ωB97M(2)": [-13.8, -8.2, -4.3], "CCSD(T)": [-13.0, -7.5, -3.6]}}, "SiH4": {"fastest_at_400_°C": "SiH4 → SiH2 + H2", "doubts": ["This molecule is one of the check's. At 837 °C and high pressure, ωB97M-V's rate for single molecules is 7.4 times too slow."], "log10 of the calculated channels' forward rate per second at 200, 300 and 400 °C": {"ωB97M-V": [-13.9, -9.4, -6.3], "PBE0-D3(BJ)": [-14.8, -10.2, -6.9], "r²SCAN-D4": [-15.2, -10.5, -7.2], "ωB97M(2)": [-14.9, -10.2, -7.0], "CCSD(T)": [-14.4, -9.8, -6.7]}}}}, "simulated_growth": {"about": "Simulated every 25 °C. Growth is the metal's atoms a nm² in the last cycle, and counts from 0.15. It's unlimited, as in chemical vapour deposition, if it's over 30 or if a dose of the precursor by itself still deposits over a quarter as much after 200 to 1,900 s of it, on the shared steps, which lack any traps or routes that this cycle's add. That deposit may then still be changing, by tenfold or more. What one reactant deposits otherwise is named at about that share, and etching is a net loss of the metal. Such rates assume an endless supply of gas. Self-limited growth needn't be saturated, since the cycle may clear the residues that stop a reactant by itself. A window is where growth is self-limited, the metal's share of the deposit is within 9 at.% of the film's, the precursor doesn't go on depositing with its residues, and no foreign solid is named. One is named only if it's favoured at the end of every dose (in unlimited growth, of the precursor's), among the elements and the incomplete set of compounds, nearly all binary, that were calculated. The face also has to hold over one atom a nm² of each of its foreign elements, even if only in whole ligands, so a solid may be favoured within a window too. Of several, the one that gains most for each of its atoms is named, though another may be more stable. All four functionals put every checked deposition from a halide, a carbonyl or RuO4 too far uphill, by about half of its enthalpy's mean size, so a lack of growth, or etching, may be false even where they agree.", "doubt": "The precursor's carbon has no sink in the model's main runs, so any that stays shuts the face, and limits the growth by assumption. A lack of deposition by the precursor alone, or a window's upper end, is therefore no sign that it's stable. In the other limit, if its carbon can also become graphite with no barrier, which may be too easy, the precursor alone still stops up to 650 °C in rev-vdW-DF2. Other residues, or fragments that don't reach bare C, can still shut the face, so that is no sign of stability either.", "rev-vdW-DF2": {"outcomes": {"50 to 650 °C": "no growth of Ir, with solid Si favoured"}, "°C": [100, 150, 200, 250, 300, 350, 400], "Ir in a cycle": [0, 0.0072, 0, 0, 0, 0, 0], "Ir from the precursor alone, with no sink for its carbon": [0, 0.011, 0, 0, 0, 0, 0], "Ir from the precursor alone, if its residues can form solids, and its carbon graphite, with no barrier": [0, 0.013, 0, 0, 0, 0, 0], "C left in broken ligands by its first dose": [6.0, 6.3, 6.9, 11, 12, 12, 11], "at_400_°C_where_the_cycles_give_no_growth": {"left_on_each_nm2": {"Si*": 17, "CF*": 10}, "most_limiting_step": "None was found within a few cycles, but making 2 O* → O2* ten times faster both ways helps later. Over the last 20 of 200 more cycles the mean growth is 1.4e-05 with that haste, and 4.7e-06 without. No other step was followed so long."}}, "r²SCAN+rVV10": {"outcomes": {"50 to 650 °C": "no growth of Ir, with solid Si favoured"}, "°C": [100, 150, 200, 250, 300, 350, 400], "Ir in a cycle": [0, 0.0066, 0, 0, 0, 0, 0], "Ir from the precursor alone, with no sink for its carbon": [0, 0, 0, 0, 0, 0, 0], "Ir from the precursor alone, if its residues can form solids, and its carbon graphite, with no barrier": [0, 0, 0.0057, 0, 0, 0, 0], "still_changing_in_the_last_cycle": "175 °C", "C left in broken ligands by its first dose": [6.8, 6.3, 6.6, 8.8, 12, 12, 12], "at_400_°C_where_the_cycles_give_no_growth": {"left_on_each_nm2": {"Si*": 17, "CF*": 2.8, "CC(CF3)O*": 2.6, "C2*": 0.26}, "most_limiting_step": "None was confirmed. Making SiH4(g) → SiH* + 3 H* ten times faster both ways raises the growth a few cycles later from 0.00065 to 0.0013, the most of 1 tried that pile up no residue, but that gain fades. Over the last 20 of 200 more cycles the mean growth is 0.00066 with that haste, and 0.00055 without. No other step was followed so long."}}, "optB88-vdW": {"outcomes": {"50 to 100 °C": "no growth of Ir, with solid SiO2 favoured", "125 °C": "no growth of Ir, with solid Si favoured", "150 to 325 °C": "no growth of Ir, with solid SiO2 favoured", "350 to 650 °C": "no growth of Ir, with solid Si favoured"}, "°C": [100, 150, 200, 250, 300, 350, 400], "Ir in a cycle": [0, 0, 0, 0, 0, 0, 0], "Ir from the precursor alone, with no sink for its carbon": [0, 0.016, 0, 0, 0, 0, 0], "Ir from the precursor alone, if its residues can form solids, and its carbon graphite, with no barrier": [0, 0.018, 0, 0, 0, 0, 0], "still_changing_in_the_last_cycle": "150 °C", "C left in broken ligands by its first dose": [6.4, 6.5, 7.6, 12, 13, 13, 12], "at_400_°C_where_the_cycles_give_no_growth": {"left_on_each_nm2": {"Si*": 17, "CF*": 9.6, "CF3C(O)CC(CF3)O*": 0.11, "CF3CO*": 0.098}}}, "RPBE": {"outcomes": {"50 to 150 °C": "no growth of Ir, with solid Ir3Si5 favoured", "175 to 650 °C": "no growth of Ir, with solid Si favoured"}, "°C": [100, 150, 200, 250, 300, 350, 400], "Ir in a cycle": [0, 0, 0, 0, 0, 0, 0], "Ir from the precursor alone, with no sink for its carbon": [0, 0, 0, 0, 0, 0, 0], "Ir from the precursor alone, if its residues can form solids, and its carbon graphite, with no barrier": [0, 0, 0, 0, 0, 0, 0], "C left in broken ligands by its first dose": [0, 0, 0, 0, 0, 0, 0], "at_400_°C_where_the_cycles_give_no_growth": {"left_on_each_nm2": {"Si*": 17, "CF*": 0.54, "O*": 0.11}, "most_limiting_step": "The face is still slowly filling with C and F, of which the doses remove less than they bring."}}, "rev-vdW-DF2, if every adsorbate crowds every other": {"50 to 125 °C": "no growth of Ir, with solid IrSi favoured", "150 to 325 °C": "no growth of Ir, with solid C favoured", "350 °C": "no growth of Ir, with solid IrSi favoured", "375 to 500 °C": "no growth of Ir, with solid C favoured", "525 to 650 °C": "no growth of Ir, with solid IrSi favoured"}}, "one_simulated_cycle": {"about": "Cycle 100 of rev-vdW-DF2's simulation at 400 °C, on each nm². Only the largest amounts are given.", "doses": [{"dose": "Ir(hfac)(CO)2", "gases_given_off_less_taken_up": {}, "left_after_its_purge": {"Si*": 17, "CF*": 10}}, {"dose": "SiH4", "gases_given_off_less_taken_up": {}, "left_after_its_purge": {"Si*": 17, "CF*": 10}}]}, "simulated_window_up_to_400_°C": {"rev-vdW-DF2": "none", "r²SCAN+rVV10": "none", "optB88-vdW": "none", "RPBE": "none", "agreement": "No functional has one.", "rev-vdW-DF2, if every adsorbate crowds every other": "none"}}